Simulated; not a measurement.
{"formula": "Tl2Cu2USe4", "space_group": "C2/m", "property": "electric field gradients and quadrupole couplings", "method": {"name": "r²SCAN+rVV10", "program": "dft", "known_error": "In our tests on 74 crystals, none a known magnet or with a U, 83 quadrupole couplings lay typically 10% from the measured ones, but small ones can be far off, and in four salts with nearly degenerate d orbitals Fe's Mössbauer splittings were mostly 1.6 to 3 times too large."}, "notes": ["The gradients are for atoms at rest. Vzz is the tensor's principal value of largest size. A coupling is the size of eQVzz/h, for the isotope's tabulated quadrupole moment Q (Stone, IAEA, INDC(NDS)-0833, 2021). A site's number counts its element's sites in the structure's order.", "Spin–orbit coupling is left out, which can move the gradients at and beside Tl and U. In our tests it moved some heavy elements' by next to nothing, and Bi's in Bi₂Se₃ by over half.", "We haven't compared a gradient at Tl with measurement, so the known error doesn't cover it.", "The gradients are those of the magnetic state, whose order, uneven filling of the orbitals or slight distortion can give a site a gradient or an asymmetry that the structure's symmetry forbids. Where it makes a site's atoms differ, the largest is given. An NQR line leaves out the hyperfine field of that order, which would split it.", "The remaining notes are on the crystal's structure and ground state.", "A partly filled 5f shell has several states in r²SCAN, and a calculation can end in one that is up to 0.1 eV per atom above the lowest, with another gap and another ranking of the magnetic orders.", "The ground state's moments on uranium are the spins alone, without the orbital moments that spin–orbit coupling brings. The real moments on uranium, and their order, may be quite different, or they may vanish.", "r²SCAN puts the filled 5f levels of uranium too high and the empty ones too low, so the real gap may be much wider than r²SCAN's.", "The ground state's two gaps alone don't show whether spin–orbit coupling has inverted the bands.", "With spin–orbit coupling a gap in r²SCAN+rVV10 is usually too narrow, unless the bands are inverted, so it needn't be nearer the real one than the gap without.", "r²SCAN+rVV10 can choose the wrong magnetic order, or give one to a crystal that really has none."], "structure": {"cell": {"a": 14.67, "b": 4.058, "c": 7.881, "beta": 109.3}, "sites": [["Tl", "4i", 0.137, 0, 0.5671], ["Cu", "4i", 0.3158, 0, 0.0098], ["U", "2a", 0, 0, 0], ["Se", "4i", 0.2008, 0, 0.1808], ["Se", "4i", 0.4763, 0, 0.2369]], "relaxed_in": "r²SCAN+rVV10", "starting_structure": "a calculated one from the Alexandria database"}, "values": {"sites": {"Tl": {"Vzz_1e21_V_per_m2": -2.57, "asymmetry": 0.06}, "Cu": {"Vzz_1e21_V_per_m2": 1.16, "asymmetry": 0.72, "Vzz_axis": "at 15° to its shortest bond (to Se)", "isotope": "63Cu", "quadrupole_coupling_size_MHz": 6.17, "highest_NQR_line_MHz": 3.34}, "U": {"Vzz_1e21_V_per_m2": null}, "Se1": {"Vzz_1e21_V_per_m2": -8.8, "asymmetry": 0.32}, "Se2": {"Vzz_1e21_V_per_m2": 9.57, "asymmetry": 0.15}}}, "ground_state": {"method": "r²SCAN+rVV10", "program": "dft", "energy_above_hull_meV_per_atom": 1, "magnetic_order": "ferromagnetic"}, "notes_on_the_results": {"notes": ["In 10²¹ V/m², Vzz comes out as +14.1 (asymmetry 0.12) at U. That isn't given as a value, since the f shell may be partly filled, and this calculation can't be relied on for which of its orbitals are filled.", "By Löwdin's projections, Cu's d orbitals hold 9.78 electrons, and dxy + dx²−y² − (dxz + dyz)/2 − dz² is +0.03, with z along the axis of Vzz. These counts move charge from anions to cations, so they compare only between sites with like neighbours, and to about 0.03 electron. A positive imbalance makes Vzz more positive, but uneven p orbitals, which aren't counted, often outweigh it."]}, "run_times": {"this_property": ["r²SCAN+rVV10 single point with electric field gradients (9 atoms, 192 k-points, spin-polarised): 4.8 min on 16 vCPUs (Intel Xeon).", "r²SCAN+rVV10 single point (9 atoms, 192 k-points, spin-polarised): 5.5 min on 16 vCPUs (Intel Xeon).", "Together these used 2.7 vCPU-hours."]}}